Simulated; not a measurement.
{"formula": "BaCaGdSbO6", "space_group": "C2/c", "property": "magnetic ground state among collinear orders", "method": {"name": "r²SCAN", "program": "dft", "known_error": "On compounds whose moments are Gd's in our tests, it told rightly whether a magnet has a net moment or is an antiferromagnet in 74 of 88, and gave a net moment to 14 of the 68 antiferromagnets. Its competing phases and elements may have used any of our builds. Put on one zero, their energies agreed within 0.13 meV per atom in nine of ten, but about one magnetic run in fifty ended in another state."}, "notes": ["The moments are spins alone, and a site's is that within a sphere whose radius is about 0.4 of its atom's shortest bond.", "The values with spin–orbit coupling rest on a further run, with no atom moved and the spins started along c. All the others leave it out.", "The gap in r²SCAN is typically 20 to 30% too narrow, by our tests."], "caution": "Some of these results are doubtful; see the notes after them.", "values": {"magnetic_order": "antiferromagnetic", "kind_of_order_is_decided_in_this_method": false, "net_moment_μB_per_formula_unit": 0.0, "site_moments_μB": {"Gd": [6.82, -6.82]}, "with_spin_orbit": {"sizes_of_spin_moments_μB": {"Gd": 6.8}}, "without_it_on_the_same_k_points": {"sizes_of_spin_moments_μB": {"Gd": 6.83}}, "list_of_orders": [{"order": "spins opposed in all of the Gd–Gd pairs at 5.88 Å and half at 5.90 Å", "energy_meV_per_magnetic_atom": -0.1}, {"order": "the ground state's order (spins opposed in none of the Gd–Gd pairs at 5.88 Å and all at 5.90 Å)", "energy_meV_per_magnetic_atom": -0.1}, {"order": "spins opposed in half of the Gd–Gd pairs at 5.88 Å and half at 5.90 Å", "energy_meV_per_magnetic_atom": -0.1}, {"order": "spins opposed in none of the Gd–Gd pairs at 5.88 Å and half at 5.90 Å", "energy_meV_per_magnetic_atom": -0.1}, {"order": "parallel spins", "energy_meV_per_magnetic_atom": 0}]}, "structure": {"cell": {"a": 8.32, "b": 8.298, "c": 8.378, "beta": 90.09}, "sites": [["Ba", "4e", 0, 0.5128, 0.25], ["Ca", "4e", 0, 0.016, 0.25], ["Gd", "4c", 0.25, 0.25, 0], ["Sb", "4d", 0.25, 0.25, 0.5], ["O", "8f", 0.0185, 0.2017, 0.5536], ["O", "8f", 0.1958, 0.2296, 0.2671], ["O", "8f", 0.2088, 0.484, 0.4971]], "relaxed_in": "r²SCAN", "starting_structure": "a calculated one from the Materials Project"}, "ground_state": {"method": "r²SCAN", "program": "dft", "energy_above_hull_meV_per_atom": 52}, "notes_on_the_results": {"notes": ["By their coarse meshes of k-points, the list's energies can be several meV off.", "The lowest orders that were compared lie within 1 meV per magnetic atom of each other, so in this method the crystal would order only below about 10 K, if at all, unless other pairs of spins couple more strongly.", "The crystal's relaxation began in space group P-1 with 20 atoms in the primitive cell, and ended within 0.03 Å of the higher symmetry of space group C2/c.", "The magnetic order is undecided, since the lowest states are too close to rank with confidence. One of them has a net moment of 7.0 μB per formula unit, and the values are for another. Spins are parallel out to 5.88 Å, and opposed in all of the Gd–Gd pairs at 5.90 Å and in none at 8.30 Å. The spins form alternating (001) layers, 4.2 Å apart.", "This is the lowest state found from eight collinear starts. The list's distances and energies, per Gd, are from rougher runs with fewer k-points, on the structure relaxed from parallel spins. With the two compared states relaxed and with the full k-points, this state lies 0.1 meV per Gd below parallel spins. The gap depends on the order: in r²SCAN and on the same k-points, another state, with a net moment of 7.0 μB per formula unit, has a gap that is 0.10 eV narrower. In the rougher runs, an opposed order at −0.1 meV per Gd has a gap in r²SCAN that is 0.25 eV wider than parallel spins'."]}}